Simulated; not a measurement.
{"formula": "CdZn4Te4Se", "space_group": "Imm2", "property": "point defect", "of": {"defect": "Li on Cd's site"}, "method": {"name": "DD-RSH-CAM supercell at one k-point, with the atoms held where r²SCAN+rVV10 left them after a search in PBEsol, and corrected for its size", "program": "VASP 6.6.1, with our DFT code for the band gap and the permittivities, and pydefect 0.10.1 for the correction", "known_error": "Four deep acceptors' levels were 0.4 to 1.2 eV deeper than measured."}, "notes": ["Charges from +1 to −1 were calculated, in a supercell of 50 atoms whose images lie 10.5 Å apart. There, at one mean-value k-point, away from Γ, VASP relaxed ten defect structures with PBEsol, and then, with r²SCAN+rVV10, the best at each charge that the defect held. A relaxation stops, often at its first step in the second functional, once it is predicted to gain under 4 meV more in the first or 8 meV in the second, and that gain is counted. One that runs out of steps may have up to 50 meV left. The size correction (after Kumagai and Oba) uses a static permittivity of 10.3.", "Only the nearest neighbours are listed, so longer bonds may be left out.", "A shallow level's depth isn't the hybrid's own, since the model takes its mass and permittivity from the study in r²SCAN.", "The remaining notes are on the crystal's structure and ground state.", "The gap in r²SCAN+rVV10 is typically 20 to 30% too narrow, by our tests.", "With spin–orbit coupling a gap in r²SCAN+rVV10 is usually too narrow, so it needn't be nearer the real one than the gap without."], "caution": "Some of these results are doubtful; see the notes after them.", "structure": {"cell": {"a": 4.304, "b": 21.417, "c": 6.097}, "sites": [["Cd", "2a", 0, 0, 0], ["Zn", "4d", 0, 0.2029, 0.0334], ["Zn", "4d", 0, 0.4032, 0.0313], ["Te", "4d", 0, 0.1029, 0.2845], ["Te", "4d", 0, 0.3027, 0.2844], ["Se", "2b", 0, 0.5, 0.2459]], "relaxed_in": "r²SCAN+rVV10", "starting_structure": "a calculated one, made by putting other elements into a structure from the Materials Project or the Crystallography Open Database and relaxing it with the learned potential PET-OMat"}, "values": {"host_band_gap_eV": 2.48, "stable_charges": [0, -1], "transition_levels": [{"charges": "0/-1", "above_valence_band_eV": 0.04, "below_conduction_band_eV": 2.44, "kind": "shallow acceptor"}]}, "ground_state": {"method": "r²SCAN+rVV10", "program": "our DFT code", "energy_above_hull_meV_per_atom": 13, "magnetic_order": "none"}, "notes_on_the_results": {"notes": ["VASP then ran DD-RSH-CAM on two of the defect's structures and on the perfect cell, with the atoms held. Those are the states that were stable in r²SCAN or might become so, and the hybrid hasn't tested any other charge. The valence-band top is the perfect cell's highest level, moved by r²SCAN's step from its k-point to the true top, and the gap of 2.5 eV is DD-RSH-CAM's by our DFT code. These values leave out spin–orbit coupling, which narrows the ground state's gap by 0.23 eV. DD-RSH-CAM's share of exact exchange falls from 100% at short range to 13% at long range, which is the inverse of the crystal's electronic permittivity, and is half way between at 0.4 Å.", "As the Fermi level rises through the gap, the defect's charge goes from 0 to −1. (0/−1) is shallow: no deeper state of its hole was found, and a hydrogen-like model with a calculated band mass of 0.35 free-electron masses binds it by roughly 0.045 eV. No positive state was found to be stable in the gap.", "Counting from the valence-band top, the study from r²SCAN+rVV10's energies, in HSE06's gap of 2.0 eV, has (0/−1) shallow, about 0.045 eV from the valence-band top by a hydrogen-like model.", "At a charge of −1, it has 2 Se at 2.53 Å and 2 Te at 2.73 Å, where Cd had 2 Se at 2.65 Å and 2 Te at 2.81 Å.", "In DD-RSH-CAM some of the charge is in a band at a charge of 0, so that state is left out.", "These further numbers aren't settled. A state at a charge of 0 isn't counted, since some of the charge is in a band. If it is counted, then by DD-RSH-CAM's own states, at 0 and −1, (0/−1) lies 0.18 eV above the valence-band top. The energy of so spread a hole depends on the cell. At its one k-point, the perfect crystal's highest filled level lies 0.27 eV below the valence-band top, and the hole gains up to 0.22 eV by exchange with itself."]}, "run_times": {"this_property": ["Our DFT code, r²SCAN DFPT permittivity and Born charges with their ground state (10 atoms, 64 k-points, 432-point k-mesh for the density and further k-points of its own for the field's response): 1.7 min on 16 vCPUs (AMD EPYC).", "Our DFT code, RPA@r²SCAN dielectric matrix at one q-point with its ground state (10 atoms, 9 k-points, 1,172 empty bands, 150 eV screening cutoff): 99 s on 16 vCPUs (AMD EPYC).", "Our DFT code, DD-RSH-CAM single point (10 atoms, 48 k-points): 82 s on 16 vCPUs (AMD EPYC).", "Our DFT code, r²SCAN single point, 2 runs (10 atoms): 8 s (36 k-points) and 19 s (200 k-points) on 4 vCPUs (AMD EPYC 9R45).", "Our DFT code, r²SCAN single point with band energies, 2 runs (10 atoms, 36 k-points): 14 s (bands at 4 k-points) and 42 s (bands at 60 k-points) on 4 vCPUs (Intel Xeon).", "Our DFT code, HSE06 single point (10 atoms, 48 k-points): 87 s on 16 vCPUs (AMD EPYC).", "Our DFT code, r²SCAN single point with band energies (10 atoms, 100 k-points, bands at 4 k-points): 13 s on 4 vCPUs (AMD EPYC).", "Our DFT code, r²SCAN DFPT Γ-point phonons, permittivity and Born charges with their ground state (10 atoms, 64 k-points, 432-point k-mesh for the density and further k-points of its own for the field's response): 2.0 min on 16 vCPUs (AMD EPYC).", "pydefect, finite-size charge corrections, 10 runs: 2 to 3 s each on 4 vCPUs, summing to 21 s.", "Its runs, timed or not, include those on the perfect crystal, and the semilocal search for the defect's structures."]}}